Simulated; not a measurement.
{"formula": "RhGe13Si17P", "space_group": "Pm", "property": "electric field gradients and quadrupole couplings", "method": {"name": "r²SCAN", "program": "dft", "known_error": "In our tests on 74 crystals, 83 quadrupole couplings of various elements lay typically 10% from the measured ones, and within 25% four times in five, though small ones can be far off."}, "notes": ["The gradients are for atoms at rest. Vzz is the tensor's principal value of largest size. A coupling is the size of eQVzz/h, for the isotope's tabulated quadrupole moment Q (Stone, IAEA, INDC(NDS)-0833, 2021). A site's number counts its element's sites in the structure's order."], "caution": "Some of these results are doubtful; see the notes after them.", "structure": {"cell": {"a": 5.528, "b": 3.922, "c": 30.869, "beta": 90.03}, "sites": [["Rh", "1a", -0.0056, 0, 0.0004], ["Ge", "1a", 0.0384, 0, 0.6248], ["Ge", "1a", 0.0408, 0, 0.8806], ["Ge", "1a", 0.0502, 0, 0.1184], ["Ge", "1a", 0.2876, 0, 0.4353], ["Ge", "1a", 0.2886, 0, 0.6905], ["Ge", "1b", 0.5373, 0.5, 0.1841], ["Ge", "1b", 0.5317, 0.5, 0.9408], ["Ge", "1b", 0.5493, 0.5, 0.4352], ["Ge", "1b", 0.5486, 0.5, 0.6893], ["Ge", "1b", 0.7887, 0.5, 0.1194], ["Ge", "1b", 0.7979, 0.5, 0.2482], ["Ge", "1b", 0.7987, 0.5, 0.5008], ["Ge", "1b", 0.799, 0.5, 0.7548], ["Si", "1a", 0.0397, 0, 0.3711], ["Si", "1a", 0.049, 0, 0.5002], ["Si", "1a", 0.0488, 0, 0.2471], ["Si", "1a", 0.0486, 0, 0.7553], ["Si", "1a", 0.2782, 0, 0.9469], ["Si", "1a", 0.2884, 0, 0.184], ["Si", "1a", 0.2908, 0, 0.0526], ["Si", "1a", 0.2966, 0, 0.3097], ["Si", "1a", 0.2981, 0, 0.5622], ["Si", "1a", 0.2985, 0, 0.8171], ["Si", "1b", 0.5392, 0.5, 0.5632], ["Si", "1b", 0.5398, 0.5, 0.3107], ["Si", "1b", 0.5352, 0.5, 0.0566], ["Si", "1b", 0.5397, 0.5, 0.8172], ["Si", "1b", 0.7886, 0.5, 0.6249], ["Si", "1b", 0.7898, 0.5, 0.8785], ["Si", "1b", 0.7972, 0.5, 0.3715], ["P", "1b", 0.7979, 0.5, 0.0002]], "relaxed_in": "r²SCAN", "starting_structure": "a calculated one from the Open Quantum Materials Database"}, "values": {"sites": {"Rh": {"Vzz_1e21_V_per_m2": 11.5, "asymmetry": 0.49}, "Ge1": {"Vzz_1e21_V_per_m2": 2.46, "asymmetry": 0.19, "Vzz_axis": "towards a neighbouring Ge", "isotope": "73Ge", "quadrupole_coupling_size_MHz": 11.7, "highest_NQR_line_MHz": 1.94}, "Ge2": {"Vzz_1e21_V_per_m2": 1.47, "asymmetry": 0.14, "Vzz_axis": "at 80° to its shortest bond (to Si)", "isotope": "73Ge", "quadrupole_coupling_size_MHz": 6.96, "highest_NQR_line_MHz": 1.16}, "Ge3": {"Vzz_1e21_V_per_m2": -0.99, "asymmetry": 0.57, "Vzz_axis": "towards a neighbouring Si", "isotope": "73Ge", "quadrupole_coupling_size_MHz": 4.69, "highest_NQR_line_MHz": 0.762}, "Ge4": {"Vzz_1e21_V_per_m2": -1.53, "asymmetry": 0.79, "Vzz_axis": "at 29° to its shortest bond (to Si)", "isotope": "73Ge", "quadrupole_coupling_size_MHz": 7.23, "highest_NQR_line_MHz": 1.14}, "Ge5": {"Vzz_1e21_V_per_m2": -1.83, "asymmetry": 0.87, "Vzz_axis": "towards a neighbouring Si", "isotope": "73Ge", "quadrupole_coupling_size_MHz": 8.68, "highest_NQR_line_MHz": 1.35}, "Ge6": {"Vzz_1e21_V_per_m2": -2.25, "asymmetry": 0.89, "Vzz_axis": "along b", "isotope": "73Ge", "quadrupole_coupling_size_MHz": 10.7, "highest_NQR_line_MHz": 1.66}, "Ge7": {"Vzz_1e21_V_per_m2": 7.7, "asymmetry": 0.04, "Vzz_axis": "towards a neighbouring P", "isotope": "73Ge", "quadrupole_coupling_size_MHz": 36.5, "highest_NQR_line_MHz": 6.08}, "Ge8": {"Vzz_1e21_V_per_m2": -2.01, "asymmetry": 0.4, "Vzz_axis": "towards a neighbouring Si", "isotope": "73Ge", "quadrupole_coupling_size_MHz": 9.53, "highest_NQR_line_MHz": 1.57}, "Ge9": {"Vzz_1e21_V_per_m2": -2.03, "asymmetry": 0.61, "Vzz_axis": "towards a neighbouring Si", "isotope": "73Ge", "quadrupole_coupling_size_MHz": 9.6, "highest_NQR_line_MHz": 1.55}, "Ge10": {"Vzz_1e21_V_per_m2": -1.6, "asymmetry": 0.36, "Vzz_axis": "towards a neighbouring Si", "isotope": "73Ge", "quadrupole_coupling_size_MHz": 7.56, "highest_NQR_line_MHz": 1.25}, "Ge11": {"Vzz_1e21_V_per_m2": 2.21, "asymmetry": 0.06, "Vzz_axis": "towards a neighbouring Ge", "isotope": "73Ge", "quadrupole_coupling_size_MHz": 10.5, "highest_NQR_line_MHz": 1.74}, "Ge12": {"Vzz_1e21_V_per_m2": 2.2, "asymmetry": 0.08, "Vzz_axis": "towards a neighbouring Ge", "isotope": "73Ge", "quadrupole_coupling_size_MHz": 10.4, "highest_NQR_line_MHz": 1.74}, "Ge13": {"Vzz_1e21_V_per_m2": 2.15, "asymmetry": 0.22, "Vzz_axis": "towards a neighbouring Ge", "isotope": "73Ge", "quadrupole_coupling_size_MHz": 10.2, "highest_NQR_line_MHz": 1.69}, "Si1": {"Vzz_1e21_V_per_m2": 0.78, "asymmetry": 0.24}, "Si2": {"Vzz_1e21_V_per_m2": -0.83, "asymmetry": 0.1}, "Si3": {"Vzz_1e21_V_per_m2": -0.74, "asymmetry": 0.92}, "Si4": {"Vzz_1e21_V_per_m2": -0.79, "asymmetry": 0.2}, "Si5": {"Vzz_1e21_V_per_m2": -1.47, "asymmetry": 0.75}, "Si6": {"Vzz_1e21_V_per_m2": -0.75, "asymmetry": 0.7}, "Si7": {"Vzz_1e21_V_per_m2": 1.68, "asymmetry": 0.3}, "Si8": {"Vzz_1e21_V_per_m2": 0.14, "asymmetry": 0.41}, "Si9": {"Vzz_1e21_V_per_m2": 0.85, "asymmetry": 0.41}, "Si10": {"Vzz_1e21_V_per_m2": 1.08, "asymmetry": 0.2}, "Si11": {"Vzz_1e21_V_per_m2": 0.79, "asymmetry": 0.53}, "Si12": {"Vzz_1e21_V_per_m2": 0.69, "asymmetry": 0.79}, "Si13": {"Vzz_1e21_V_per_m2": 1.87, "asymmetry": 0.38}, "Si14": {"Vzz_1e21_V_per_m2": 0.74, "asymmetry": 0.48}, "Si15": {"Vzz_1e21_V_per_m2": -0.87, "asymmetry": 0.01}, "Si16": {"Vzz_1e21_V_per_m2": -1.02, "asymmetry": 0.3}, "Si17": {"Vzz_1e21_V_per_m2": 0.66, "asymmetry": 0.64}, "P": {"Vzz_1e21_V_per_m2": -3.85, "asymmetry": 0.57}}}, "ground_state": {"method": "r²SCAN", "program": "dft", "energy_above_hull_meV_per_atom": 59, "magnetic_order": "none"}, "notes_on_the_results": {"notes": ["By Löwdin's projections, Ge1's p orbital along the axis of Vzz holds 0.92 electrons, and the two across it 0.93 each on average; Ge6's p orbital along the axis of Vzz holds 0.93 electrons, and the two across it 0.91 each on average; Ge7's p orbital along the axis of Vzz holds 0.81 electrons, and the two across it 0.95 each on average. These counts move charge from anions to cations, so they compare only between sites with like neighbours, and to about 0.03 electron. In our tests an imbalance of under 0.2 electron followed the gradient poorly.", "At Rh, Si1, Si2, Si3, Si4, Si5, Si6, Si7, Si8, Si9, Si10, Si11, Si12, Si13, Si14, Si15, Si16, Si17 and P, a coarser mesh of k-points may change the gradient by up to a quarter, or by 0.04 × 10²¹ V/m² where it is small.", "Where the asymmetry is near 1, Vzz's sign and axis say little."]}, "run_times": {"this_property": ["r²SCAN single point with electric field gradients, 2 runs (32 atoms): 40 s (80 k-points) and 76 s (160 k-points) on 16 vCPUs (AMD EPYC).", "r²SCAN single point (32 atoms, 140 k-points): 73 s on 16 vCPUs (AMD EPYC).", "Together these used 50 vCPU-minutes."]}}